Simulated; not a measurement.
{"formula": "HfNF", "space_group": "P2_1/c", "property": "large polarons", "method": {"name": "r²SCAN, by Fröhlich's model and Feynman's solution of it, from the band masses, the Born charges and the vibrations at Γ", "program": "dft", "known_error": "In our tests on six simple semiconductors and halides, the electrons' coupling lay within 20% of the value that follows from measurements in five (listed by Devreese, arXiv:cond-mat/0004497) and was half of it in CuCl (whose measured phonon we took from memory), and holes, edges of d or f bands and compounds of Pb, Bi or Po weren't tested."}, "notes": ["Spin–orbit coupling is left out. Where an edge is made of the levels of Hf, other than s levels, it can change that carrier's mass severalfold, and the other values change with the mass.", "Masses are in electron masses, at the polar phonons' energy from each band edge, and α is the Fröhlich coupling. The model leaves out short-range forces, which can trap a carrier whatever its α.", "Here k is in the reciprocal vectors of the cell that is given.", "The remaining notes are on the crystal's structure and ground state.", "The gap in r²SCAN is typically 20 to 30% too narrow, by our tests."], "caution": "Some of these results are doubtful; see the notes after them.", "values": {"electron_frohlich_coupling": 2.44, "electron_polaron_binding_meV": 166, "electron_polaron_mass_m_e": 1.8, "hole_frohlich_coupling": null, "hole_polaron_binding_meV": null, "hole_polaron_mass_m_e": null, "mean_longitudinal_polar_phonon_meV": 67}, "structure": {"cell": {"a": 5.315, "b": 5.29, "c": 5.367, "beta": 99.92}, "sites": [["Hf", "4e", 0.1781, 0.0198, 0.2843], ["N", "4e", 0.0378, 0.747, 0.5086], ["F", "4e", 0.4518, 0.1658, 0.6632]], "relaxed_in": "r²SCAN", "starting_structure": "a calculated one, made by putting other elements into a structure from the Materials Project or the Crystallography Open Database and relaxing it with the learned potential PET-OMat"}, "ground_state": {"method": "r²SCAN", "program": "dft", "energy_above_hull_meV_per_atom": 0, "magnetic_order": "none"}, "notes_on_the_results": {"notes": ["ε∞ is 5.18 and ε₀ is 21.2, and 1/ε∞ − 1/ε₀, as a mean over directions, is 0.144. The longitudinal polar modes that screen most lie between 18 and 93 meV. One mean stands for them only roughly.", "Electrons, at Γ: the conductivity mass is 0.96, and α uses ⟨√m⟩² = 1.2. Summed over the polar modes, α is 2.44, and with a mean phonon of 66 meV the length √(ħ/2mω) is 6.9 Å. The polaron is bound by 166 meV, and its mass is 1.8. With the band's anisotropy, the coupling is taken to add to the polaron's mass as α = 3.08 would in a round band. By direction and band, the masses run from about 0.46 to 4.6 or more, so one mass stands for them only roughly.", "Holes, at a point near k = (0, 0.43, 0): the conductivity mass is 0.94, and α uses ⟨√m⟩² = 1.4. Summed over the polar modes, α is 2.60, and with a mean phonon of 66 meV the length √(ħ/2mω) is 6.5 Å. The polaron is bound by 177 meV, and its mass is 2.4. With the band's anisotropy, the coupling is taken to add to the polaron's mass as α = 4.05 would in a round band. By direction and band, the masses run from about 0.40 to 14 or more, so one mass stands for them only roughly. None of these numbers for the holes counts as a value, since in r²SCAN another valley at a point near k = (0.17, 0, 0.47), or a flat stretch of the band, lies within 0.05 eV of their edge, and the model leaves that out."]}, "run_times": {"this_property": ["r²SCAN DFPT Γ-point phonons, permittivity and Born charges with their ground state (12 atoms, 72 k-points, further k-points of its own for the field's response): 36 s on 16 vCPUs (AMD EPYC).", "r²SCAN single point with band energies, 4 runs (12 atoms, 72 k-points): from 11 s (bands at 10 k-points) to 15 s (bands at 31 k-points) on 4 vCPUs (AMD EPYC), summing to 55 s.", "r²SCAN single point with band energies (12 atoms, 72 k-points, bands at 196 k-points): 12 s on 16 vCPUs (AMD EPYC).", "Together these used 16 vCPU-minutes."]}}